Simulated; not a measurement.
{"formula": "C4H16B5NO11", "space_group": "P1", "property": "electric field gradients and quadrupole couplings", "method": {"name": "r²SCAN+rVV10", "program": "dft", "known_error": "In our tests on 74 crystals, 83 quadrupole couplings of various elements lay typically 10% from the measured ones, and within 25% four times in five, though small ones can be far off."}, "notes": ["The gradients are for atoms at rest. Vzz is the tensor's principal value of largest size. A coupling is the size of eQVzz/h, for the isotope's tabulated quadrupole moment Q (Stone, IAEA, INDC(NDS)-0833, 2021). A site's number counts its element's sites in the structure's order.", "Our tests had no ²H, and no ¹⁴N in a molecule. Where water or a CH₃, NH₃ or NH₄ group turns, a measured coupling is an average, and can be far smaller.", "The remaining notes are on the crystal's structure and ground state.", "In a crystal of molecules, the gap in r²SCAN+rVV10 was typically 35 to 45% narrower than by G₀W₀ in our tests."], "caution": "Some of these results are doubtful; see the notes after them.", "structure": {"cell": {"a": 8.746, "b": 9.381, "c": 9.658, "alpha": 73.68, "beta": 74.71, "gamma": 62.94}, "sites": [["C", "1a", 0, 0, 0], ["C", "1a", 0.0453, 0.4421, 0.7784], ["C", "1a", 0.0274, 0.7152, 0.6234], ["C", "1a", 0.1132, 0.7909, 0.22], ["C", "1a", 0.1351, 0.8321, 0.0531], ["C", "1a", 0.3182, 0.8183, 0.9873], ["C", "1a", 0.7565, 0.6632, 0.7219], ["C", "1a", 0.9507, 0.5881, 0.6678], ["H", "1a", -0.0057, 0.6975, 0.0733], ["H", "1a", 0.0098, 0.0247, 0.8812], ["H", "1a", 0.0215, 0.0916, 0.0313], ["H", "1a", 0.1112, 0.4649, 0.4965], ["H", "1a", 0.0852, 0.7373, 0.9003], ["H", "1a", 0.1229, 0.8847, 0.2593], ["H", "1a", 0.184, 0.3841, 0.7364], ["H", "1a", 0.167, 0.6553, 0.5852], ["H", "1a", 0.193, 0.0138, 0.5669], ["H", "1a", 0.2071, 0.5932, 0.0197], ["H", "1a", 0.2162, 0.6726, 0.2552], ["H", "1a", 0.3355, 0.8427, 0.8683], ["H", "1a", 0.3368, 0.9093, 0.0224], ["H", "1a", 0.4161, 0.6972, 0.0237], ["H", "1a", 0.4228, 0.8463, 0.4265], ["H", "1a", 0.4351, 0.3475, 0.4193], ["H", "1a", 0.431, 0.2948, 0.98], ["H", "1a", 0.6151, 0.0969, 0.3338], ["H", "1a", 0.6348, 0.1384, 0.7799], ["H", "1a", 0.6481, 0.5911, 0.3375], ["H", "1a", 0.7045, 0.5711, 0.7483], ["H", "1a", 0.6872, 0.7648, 0.6406], ["H", "1a", 0.7322, 0.7084, 0.8214], ["H", "1a", 0.8663, 0.8855, 0.3065], ["H", "1a", 0.8684, 0.0118, 0.0504], ["H", "1a", 0.8674, 0.4206, 0.1917], ["H", "1a", 0.8877, 0.8764, 0.7516], ["H", "1a", 0.9169, 0.4543, 0.545], ["H", "1a", 0.9412, 0.6252, 0.4423], ["H", "1a", 0.9919, 0.351, 0.8047], ["H", "1a", 0.969, 0.8077, 0.5323], ["H", "1a", 1.0303, 0.4809, 0.8793], ["B", "1a", 0.108, 0.2591, 0.207], ["B", "1a", 0.3023, 0.2982, 0.311], ["B", "1a", 0.4139, 0.0626, 0.1882], ["B", "1a", 0.4443, 0.6625, 0.5915], ["B", "1a", 0.4431, 0.4526, 0.7992], ["B", "1a", 0.6293, 0.9822, 0.9633], ["B", "1a", 0.6324, 0.7757, 0.1746], ["B", "1a", 0.6411, 0.3728, 0.5691], ["B", "1a", 0.7551, 0.1434, 0.4381], ["B", "1a", 0.9505, 0.1722, 0.5489], ["O", "1a", 0.1097, 0.1229, 0.5833], ["O", "1a", 0.1431, 0.3591, 0.2663], ["O", "1a", 0.2327, 0.1108, 0.1844], ["O", "1a", 0.3207, 0.3894, 0.3883], ["O", "1a", 0.3765, 0.8236, 0.5315], ["O", "1a", 0.3877, 0.6159, 0.7374], ["O", "1a", 0.3859, 0.4142, 0.9442], ["O", "1a", 0.433, 0.1556, 0.2786], ["O", "1a", 0.4984, 0.8879, 0.2492], ["O", "1a", 0.5031, 0.0975, 0.0377], ["O", "1a", 0.5487, 0.3365, 0.717], ["O", "1a", 0.5651, 0.5485, 0.511], ["O", "1a", 0.6247, 0.2857, 0.4729], ["O", "1a", 0.6908, 0.0201, 0.819], ["O", "1a", 0.7016, 0.821, 0.0316], ["O", "1a", 0.7034, 0.615, 0.2355], ["O", "1a", 0.7309, 0.0532, 0.364], ["O", "1a", 0.8242, 0.3193, 0.5782], ["O", "1a", 0.9146, 0.081, 0.4819], ["O", "1a", 0.9473, 0.3116, 0.1734], ["O", "1a", 0.9504, 0.7796, 0.2794], ["O", "1a", 1.0053, 0.79, 0.7392], ["N", "1a", 0.1044, 0.7063, 0.0087], ["N", "1a", 0.98, 0.5298, 0.5295]], "relaxed_in": "r²SCAN+rVV10", "starting_structure": "a measured one from the Crystallography Open Database"}, "values": {"sites": {"C1": {"Vzz_1e21_V_per_m2": 0.99, "asymmetry": 0.58}, "C2": {"Vzz_1e21_V_per_m2": 0.83, "asymmetry": 0.24}, "C3": {"Vzz_1e21_V_per_m2": 3.57, "asymmetry": 0.37}, "C4": {"Vzz_1e21_V_per_m2": 3.89, "asymmetry": 0.37}, "C5": {"Vzz_1e21_V_per_m2": 3.92, "asymmetry": 0.02}, "C6": {"Vzz_1e21_V_per_m2": 0.95, "asymmetry": 0.42}, "C7": {"Vzz_1e21_V_per_m2": 0.82, "asymmetry": 0.67}, "C8": {"Vzz_1e21_V_per_m2": 3.58, "asymmetry": 0.04}, "H1": {"Vzz_1e21_V_per_m2": 3.17, "asymmetry": 0.03, "isotope": "2H", "quadrupole_coupling_size_MHz": 0.219, "highest_NQR_line_MHz": 0.166}, "H2": {"Vzz_1e21_V_per_m2": 2.74, "asymmetry": 0.04, "isotope": "2H", "quadrupole_coupling_size_MHz": 0.189, "highest_NQR_line_MHz": 0.144}, "H3": {"Vzz_1e21_V_per_m2": 2.72, "asymmetry": 0.03, "isotope": "2H", "quadrupole_coupling_size_MHz": 0.188, "highest_NQR_line_MHz": 0.142}, "H4": {"Vzz_1e21_V_per_m2": 2.63, "asymmetry": 0.06, "isotope": "2H", "quadrupole_coupling_size_MHz": 0.182, "highest_NQR_line_MHz": 0.139}, "H5": {"Vzz_1e21_V_per_m2": 2.39, "asymmetry": 0.05, "isotope": "2H", "quadrupole_coupling_size_MHz": 0.165, "highest_NQR_line_MHz": 0.126}, "H6": {"Vzz_1e21_V_per_m2": 2.57, "asymmetry": 0.07, "isotope": "2H", "quadrupole_coupling_size_MHz": 0.178, "highest_NQR_line_MHz": 0.136}, "H7": {"Vzz_1e21_V_per_m2": 2.75, "asymmetry": 0.04, "isotope": "2H", "quadrupole_coupling_size_MHz": 0.19, "highest_NQR_line_MHz": 0.144}, "H8": {"Vzz_1e21_V_per_m2": 2.72, "asymmetry": 0.08, "isotope": "2H", "quadrupole_coupling_size_MHz": 0.188, "highest_NQR_line_MHz": 0.145}, "H9": {"Vzz_1e21_V_per_m2": 3.56, "asymmetry": 0.05, "isotope": "2H", "quadrupole_coupling_size_MHz": 0.246, "highest_NQR_line_MHz": 0.187}, "H10": {"Vzz_1e21_V_per_m2": 2.77, "asymmetry": 0.03, "isotope": "2H", "quadrupole_coupling_size_MHz": 0.191, "highest_NQR_line_MHz": 0.145}, "H11": {"Vzz_1e21_V_per_m2": 2.59, "asymmetry": 0.07, "isotope": "2H", "quadrupole_coupling_size_MHz": 0.179, "highest_NQR_line_MHz": 0.137}, "H12": {"Vzz_1e21_V_per_m2": 2.78, "asymmetry": 0.04, "isotope": "2H", "quadrupole_coupling_size_MHz": 0.192, "highest_NQR_line_MHz": 0.146}, "H13": {"Vzz_1e21_V_per_m2": 2.78, "asymmetry": 0.03, "isotope": "2H", "quadrupole_coupling_size_MHz": 0.192, "highest_NQR_line_MHz": 0.146}, "H14": {"Vzz_1e21_V_per_m2": 2.75, "asymmetry": 0.04, "isotope": "2H", "quadrupole_coupling_size_MHz": 0.19, "highest_NQR_line_MHz": 0.145}, "H15": {"Vzz_1e21_V_per_m2": 3.02, "asymmetry": 0.11, "isotope": "2H", "quadrupole_coupling_size_MHz": 0.209, "highest_NQR_line_MHz": 0.163}, "H16": {"Vzz_1e21_V_per_m2": 3.0, "asymmetry": 0.1, "isotope": "2H", "quadrupole_coupling_size_MHz": 0.207, "highest_NQR_line_MHz": 0.161}, "H17": {"Vzz_1e21_V_per_m2": 2.93, "asymmetry": 0.12, "isotope": "2H", "quadrupole_coupling_size_MHz": 0.202, "highest_NQR_line_MHz": 0.158}, "H18": {"Vzz_1e21_V_per_m2": 2.81, "asymmetry": 0.13, "isotope": "2H", "quadrupole_coupling_size_MHz": 0.194, "highest_NQR_line_MHz": 0.152}, "H19": {"Vzz_1e21_V_per_m2": 2.94, "asymmetry": 0.12, "isotope": "2H", "quadrupole_coupling_size_MHz": 0.203, "highest_NQR_line_MHz": 0.159}, "H20": {"Vzz_1e21_V_per_m2": 3.03, "asymmetry": 0.11, "isotope": "2H", "quadrupole_coupling_size_MHz": 0.209, "highest_NQR_line_MHz": 0.163}, "H21": {"Vzz_1e21_V_per_m2": 2.82, "asymmetry": 0.03, "isotope": "2H", "quadrupole_coupling_size_MHz": 0.195, "highest_NQR_line_MHz": 0.148}, "H22": {"Vzz_1e21_V_per_m2": 2.73, "asymmetry": 0.03, "isotope": "2H", "quadrupole_coupling_size_MHz": 0.189, "highest_NQR_line_MHz": 0.143}, "H23": {"Vzz_1e21_V_per_m2": 2.75, "asymmetry": 0.03, "isotope": "2H", "quadrupole_coupling_size_MHz": 0.19, "highest_NQR_line_MHz": 0.144}, "H24": {"Vzz_1e21_V_per_m2": 2.96, "asymmetry": 0.17, "isotope": "2H", "quadrupole_coupling_size_MHz": 0.205, "highest_NQR_line_MHz": 0.162}, "H25": {"Vzz_1e21_V_per_m2": 2.82, "asymmetry": 0.03, "isotope": "2H", "quadrupole_coupling_size_MHz": 0.195, "highest_NQR_line_MHz": 0.147}, "H26": {"Vzz_1e21_V_per_m2": 3.59, "asymmetry": 0.05, "isotope": "2H", "quadrupole_coupling_size_MHz": 0.248, "highest_NQR_line_MHz": 0.189}, "H27": {"Vzz_1e21_V_per_m2": 3.32, "asymmetry": 0.17, "isotope": "2H", "quadrupole_coupling_size_MHz": 0.229, "highest_NQR_line_MHz": 0.182}, "H28": {"Vzz_1e21_V_per_m2": 2.41, "asymmetry": 0.03, "isotope": "2H", "quadrupole_coupling_size_MHz": 0.167, "highest_NQR_line_MHz": 0.126}, "H29": {"Vzz_1e21_V_per_m2": 2.59, "asymmetry": 0.04, "isotope": "2H", "quadrupole_coupling_size_MHz": 0.179, "highest_NQR_line_MHz": 0.136}, "H30": {"Vzz_1e21_V_per_m2": 2.78, "asymmetry": 0.04, "isotope": "2H", "quadrupole_coupling_size_MHz": 0.192, "highest_NQR_line_MHz": 0.146}, "H31": {"Vzz_1e21_V_per_m2": 2.65, "asymmetry": 0.07, "isotope": "2H", "quadrupole_coupling_size_MHz": 0.183, "highest_NQR_line_MHz": 0.14}, "H32": {"Vzz_1e21_V_per_m2": 2.84, "asymmetry": 0.03, "isotope": "2H", "quadrupole_coupling_size_MHz": 0.196, "highest_NQR_line_MHz": 0.149}, "B1": {"Vzz_1e21_V_per_m2": 2.5, "asymmetry": 0.41, "Vzz_axis": "at 89° to its shortest bond (to O)", "isotope": "11B", "quadrupole_coupling_size_MHz": 2.45, "highest_NQR_line_MHz": 1.26}, "B2": {"Vzz_1e21_V_per_m2": 2.54, "asymmetry": 0.13, "Vzz_axis": "at 90° to its shortest bond (to O)", "isotope": "11B", "quadrupole_coupling_size_MHz": 2.49, "highest_NQR_line_MHz": 1.25}, "B3": {"Vzz_1e21_V_per_m2": -0.47, "asymmetry": 0.47, "Vzz_axis": "at 24° to its shortest bond (to O)", "isotope": "11B", "quadrupole_coupling_size_MHz": 0.459, "highest_NQR_line_MHz": 0.238}, "B4": {"Vzz_1e21_V_per_m2": 2.51, "asymmetry": 0.24, "Vzz_axis": "at 90° to its shortest bond (to O)", "isotope": "11B", "quadrupole_coupling_size_MHz": 2.46, "highest_NQR_line_MHz": 1.24}, "B5": {"Vzz_1e21_V_per_m2": 2.51, "asymmetry": 0.21, "Vzz_axis": "at 89° to its shortest bond (to O)", "isotope": "11B", "quadrupole_coupling_size_MHz": 2.46, "highest_NQR_line_MHz": 1.24}, "B6": {"Vzz_1e21_V_per_m2": 2.5, "asymmetry": 0.19, "Vzz_axis": "at 90° to its shortest bond (to O)", "isotope": "11B", "quadrupole_coupling_size_MHz": 2.46, "highest_NQR_line_MHz": 1.24}, "B7": {"Vzz_1e21_V_per_m2": 2.5, "asymmetry": 0.23, "Vzz_axis": "at 90° to its shortest bond (to O)", "isotope": "11B", "quadrupole_coupling_size_MHz": 2.45, "highest_NQR_line_MHz": 1.24}, "B8": {"Vzz_1e21_V_per_m2": -0.3, "asymmetry": 0.54, "Vzz_axis": "at 50° to its shortest bond (to O)", "isotope": "11B", "quadrupole_coupling_size_MHz": 0.291, "highest_NQR_line_MHz": 0.153}, "B9": {"Vzz_1e21_V_per_m2": 2.52, "asymmetry": 0.14, "Vzz_axis": "at 89° to its shortest bond (to O)", "isotope": "11B", "quadrupole_coupling_size_MHz": 2.48, "highest_NQR_line_MHz": 1.24}, "B10": {"Vzz_1e21_V_per_m2": 2.52, "asymmetry": 0.32, "Vzz_axis": "at 89° to its shortest bond (to O)", "isotope": "11B", "quadrupole_coupling_size_MHz": 2.48, "highest_NQR_line_MHz": 1.26}, "O1": {"Vzz_1e21_V_per_m2": 10.7, "asymmetry": 0.21, "isotope": "17O", "quadrupole_coupling_size_MHz": 6.65, "highest_NQR_line_MHz": 1.98}, "O2": {"Vzz_1e21_V_per_m2": 7.84, "asymmetry": 0.4, "isotope": "17O", "quadrupole_coupling_size_MHz": 4.85, "highest_NQR_line_MHz": 1.41}, "O3": {"Vzz_1e21_V_per_m2": 8.82, "asymmetry": 0.28, "isotope": "17O", "quadrupole_coupling_size_MHz": 5.46, "highest_NQR_line_MHz": 1.61}, "O4": {"Vzz_1e21_V_per_m2": 9.86, "asymmetry": 0.33, "isotope": "17O", "quadrupole_coupling_size_MHz": 6.1, "highest_NQR_line_MHz": 1.79}, "O5": {"Vzz_1e21_V_per_m2": 9.49, "asymmetry": 0.41, "isotope": "17O", "quadrupole_coupling_size_MHz": 5.87, "highest_NQR_line_MHz": 1.71}, "O6": {"Vzz_1e21_V_per_m2": 8.11, "asymmetry": 0.41, "isotope": "17O", "quadrupole_coupling_size_MHz": 5.02, "highest_NQR_line_MHz": 1.46}, "O7": {"Vzz_1e21_V_per_m2": 9.2, "asymmetry": 0.42, "isotope": "17O", "quadrupole_coupling_size_MHz": 5.69, "highest_NQR_line_MHz": 1.65}, "O8": {"Vzz_1e21_V_per_m2": 7.89, "asymmetry": 0.32, "isotope": "17O", "quadrupole_coupling_size_MHz": 4.89, "highest_NQR_line_MHz": 1.44}, "O9": {"Vzz_1e21_V_per_m2": 8.4, "asymmetry": 0.22, "isotope": "17O", "quadrupole_coupling_size_MHz": 5.2, "highest_NQR_line_MHz": 1.54}, "O10": {"Vzz_1e21_V_per_m2": 8.08, "asymmetry": 0.34, "isotope": "17O", "quadrupole_coupling_size_MHz": 5.0, "highest_NQR_line_MHz": 1.47}, "O11": {"Vzz_1e21_V_per_m2": 8.13, "asymmetry": 0.33, "isotope": "17O", "quadrupole_coupling_size_MHz": 5.03, "highest_NQR_line_MHz": 1.48}, "O12": {"Vzz_1e21_V_per_m2": 8.35, "asymmetry": 0.21, "isotope": "17O", "quadrupole_coupling_size_MHz": 5.17, "highest_NQR_line_MHz": 1.54}, "O13": {"Vzz_1e21_V_per_m2": 8.18, "asymmetry": 0.32, "isotope": "17O", "quadrupole_coupling_size_MHz": 5.06, "highest_NQR_line_MHz": 1.49}, "O14": {"Vzz_1e21_V_per_m2": 9.35, "asymmetry": 0.5, "isotope": "17O", "quadrupole_coupling_size_MHz": 5.79, "highest_NQR_line_MHz": 1.66}, "O15": {"Vzz_1e21_V_per_m2": 7.84, "asymmetry": 0.39, "isotope": "17O", "quadrupole_coupling_size_MHz": 4.85, "highest_NQR_line_MHz": 1.42}, "O16": {"Vzz_1e21_V_per_m2": 9.42, "asymmetry": 0.46, "isotope": "17O", "quadrupole_coupling_size_MHz": 5.83, "highest_NQR_line_MHz": 1.68}, "O17": {"Vzz_1e21_V_per_m2": 9.46, "asymmetry": 0.5, "isotope": "17O", "quadrupole_coupling_size_MHz": 5.86, "highest_NQR_line_MHz": 1.68}, "O18": {"Vzz_1e21_V_per_m2": 8.3, "asymmetry": 0.44, "isotope": "17O", "quadrupole_coupling_size_MHz": 5.14, "highest_NQR_line_MHz": 1.49}, "O19": {"Vzz_1e21_V_per_m2": 8.17, "asymmetry": 0.4, "isotope": "17O", "quadrupole_coupling_size_MHz": 5.06, "highest_NQR_line_MHz": 1.47}, "O20": {"Vzz_1e21_V_per_m2": 10.8, "asymmetry": 0.18, "isotope": "17O", "quadrupole_coupling_size_MHz": 6.7, "highest_NQR_line_MHz": 2.0}, "O21": {"Vzz_1e21_V_per_m2": 15.2, "asymmetry": 0.91, "isotope": "17O", "quadrupole_coupling_size_MHz": 9.41, "highest_NQR_line_MHz": 2.53}, "O22": {"Vzz_1e21_V_per_m2": -16.3, "asymmetry": 0.96, "isotope": "17O", "quadrupole_coupling_size_MHz": 10.1, "highest_NQR_line_MHz": 2.68}, "N1": {"Vzz_1e21_V_per_m2": 1.55, "asymmetry": 0.89, "isotope": "14N", "quadrupole_coupling_size_MHz": 0.768, "highest_NQR_line_MHz": 0.747}, "N2": {"Vzz_1e21_V_per_m2": 2.09, "asymmetry": 0.2, "isotope": "14N", "quadrupole_coupling_size_MHz": 1.03, "highest_NQR_line_MHz": 0.828}}}, "ground_state": {"method": "r²SCAN+rVV10", "program": "dft", "energy_above_hull_meV_per_atom": 43, "magnetic_order": "none"}, "notes_on_the_results": {"notes": ["By Löwdin's projections, B10's p orbital along the axis of Vzz holds 0.53 electrons, and the two across it 0.60 each on average; B2's p orbital along the axis of Vzz holds 0.52 electrons, and the two across it 0.60 each on average; B9's p orbital along the axis of Vzz holds 0.52 electrons, and the two across it 0.60 each on average. These counts move charge from anions to cations, so they compare only between sites with like neighbours, and to about 0.03 electron. In our tests an imbalance of under 0.2 electron followed the gradient poorly.", "Where the asymmetry is near 1, Vzz's sign and axis say little."]}, "run_times": {"this_property": ["r²SCAN+rVV10 single point with electric field gradients (74 atoms, 72 k-points): 37 s on 16 vCPUs (AMD EPYC).", "r²SCAN+rVV10 single point (74 atoms, 72 k-points): 2.1 min on 16 vCPUs (Intel Xeon).", "Together these used 43 vCPU-minutes."]}}